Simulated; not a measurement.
{"formula": "LaPO4", "space_group": "P2_1/c", "property": "relaxed structure and ground state", "method": {"name": "MS2", "program": "VASP 6.6.1", "in_general": "The crystal is relaxed with density functional theory in VASP, a plane-wave PAW code, using MS2, a meta-GGA functional, with spin. DFT starts from a learned potential's guess (PET-MAD or PET-OMat) where that lies near the starting structure, and from the starting structure too where the guess goes far. A few collinear magnetic orders are tried wherever a moment survives, and the relaxation keeps the starting symmetry unless such an order lowers it. All this is at 0 K, for perfectly ordered crystals, without zero-point energy, spin–orbit coupling, a Hubbard U or long-range dispersion forces. VASP gives the energies, forces and stresses, and our own optimiser moves the atoms and the cell, with the stress corrected for the finite cutoff. In our tests, runs on one structure settled in states up to 0.17 eV per atom apart, and volumes were up to 8% too small."}, "structure": {"cell": {"a": 6.474, "b": 7.087, "c": 8.261, "beta": 126.18}, "sites": [["La", "4e", 0.1836, 0.1602, 0.284], ["P", "4e", 0.307, 0.6634, 0.1952], ["O", "4e", 0.1156, 0.6698, 0.6188], ["O", "4e", 0.1943, 0.5074, 0.2509], ["O", "4e", 0.331, 0.6065, 0.0269], ["O", "4e", 0.419, 0.2148, 0.1291]], "relaxed_in": "MS2", "starting_structure": "a measured one from the Crystallography Open Database", "before_relaxation": {"space_group": "P2_1/c", "cell": {"a": 6.503, "b": 7.071, "c": 8.28, "beta": 126.59}, "sites": [["La", "4e", 0.1809, 0.1603, 0.2815], ["P", "4e", 0.3074, 0.6639, 0.1953], ["O", "4e", 0.1165, 0.6685, 0.6201], ["O", "4e", 0.1974, 0.5077, 0.2497], ["O", "4e", 0.327, 0.6071, 0.0252], ["O", "4e", 0.4176, 0.2168, 0.1277]]}}, "values": {"volume_Å3_per_atom": 12.75, "density_g_per_cm3": 5.08, "formation_energy_eV_per_atom": -3.132, "band_gap_eV": 5.36, "least_direct_gap_eV": 5.39, "magnetic_order": "none"}, "measured": ["Measured at an unlisted temperature: a = 6.503 Å, b = 7.071 Å, c = 8.280 Å and β = 126.59° (Ni et al., American Mineralogist 80, 21, 1995; COD 9001647). The relaxed volume is 0.1% larger. In the measured cell, the relaxed fractional coordinates put every atom within 0.03 Å of its measured place."], "notes_on_the_results": {"notes": ["Relaxed LaPO₄: space group P2_1/c, 24 atoms in the primitive cell, 12.75 Å³ per atom, 5.08 g/cm³", "Neighbours: La has 9 O at 2.47 to 2.77 Å [1 more O at 3.21 Å]. P has 4 O (1 at 1.53, 2 at 1.54 and 1 at 1.55 Å). O1 has 1 P at 1.55 Å and 3 La (1 at 2.61, 1 at 2.69 and 1 at 2.77 Å). O2 has 1 P at 1.54 Å and 2 La at 2.48 and 2.53 Å. O3 has 1 P at 1.54 Å and 2 La at 2.50 and 2.58 Å. O4 has 1 P at 1.53 Å and 2 La at 2.47 and 2.53 Å.", "Formation energy: −3.132 eV per atom, from double hcp La (space group P6_3/mmc), black P (space group Cmce; measured enthalpies start from red P or else from white P, which lies higher) and O₂ molecules.", "Magnetism: no moments survive from a start with parallel spins.", "Band gap (MS2): 5.36 eV, indirect, from the zone-boundary point k = (0.5, 0, 0) to a point near k = (0.3, 0.02, −0.37). The least direct gap is 5.39 eV, at the zone-boundary point k = (0.5, 0, 0). Here k is in the reciprocal axes of the conventional cell."]}, "run_times": {"this_calculation": ["VASP, MS2 single point (24 atoms, 16 k-points, spin-polarised, light settings): 8.7 min on 4 vCPUs (Intel Xeon).", "VASP, MS2 single point (24 atoms, 72 k-points): 7.4 min on 16 vCPUs (AMD EPYC).", "The learned potential PET-OMat, finite-difference Hessian to precondition DFT's relaxation (24 atoms): 12 s on 4 vCPUs (AMD EPYC).", "VASP, MS2 relaxation (24 atoms, 16 k-points, 3 steps): 3.9 min on 16 vCPUs (AMD EPYC).", "VASP, MS2 single point with band energies (24 atoms, 36 k-points, bands at 131 k-points): 20 min on 16 vCPUs (AMD EPYC).", "Together these used 9.0 vCPU-hours."]}}